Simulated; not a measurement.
{"formula": "Np3S5", "space_group": "Pnma", "property": "magnetic ground state among collinear orders", "method": {"name": "r²SCAN", "program": "dft", "known_error": "On compounds of Ce, Yb and the actinides in our tests, it told rightly whether a magnet has a net moment or is an antiferromagnet in 29 of 41, and gave moments to 30 of 43 that have no magnetic order."}, "notes": ["The moments are spins alone, and a site's is that within a sphere whose radius is about 0.4 of its atom's shortest bond.", "A label such as Np1 counts that element's sites, in the structure's order.", "The values with spin–orbit coupling rest on a further run, with no atom moved and the spins started along c. All the others leave it out. A small change in an actinide's spin doesn't show that the coupling matters little.", "A partly filled 5f shell has several states in r²SCAN, and a calculation can end in one that is up to 0.1 eV per atom above the lowest, with another gap and another ranking of the magnetic orders.", "The moments on neptunium are the spins alone, without the orbital moment, which opposes the spin and is usually as large or larger. The real moments on neptunium, and their order, may be quite different, or they may vanish.", "r²SCAN puts the filled 5f levels of neptunium too high and the empty ones too low, so the real gap may be much wider than r²SCAN's.", "The ground state's band edges weren't searched for again with spin–orbit coupling, so its gap with that may be too wide. The ground state's two gaps alone don't show whether spin–orbit coupling has inverted the bands.", "With spin–orbit coupling a gap in r²SCAN is usually too narrow, unless the bands are inverted, so it needn't be nearer the real one than the gap without."], "values": {"magnetic_order": "ferromagnetic", "kind_of_order_is_decided_in_this_method": false, "net_moment_μB_per_formula_unit": 11.0, "magnetisation_T": 0.71, "site_moments_μB": {"Np1": 3.02, "Np2": 3.66, "S1": -0.06, "S2": -0.07, "S3": -0.07, "S4": -0.07}, "with_spin_orbit": {"sizes_of_spin_moments_μB": {"Np": {"from": 2.87, "to": 3.51}}, "net_spin_moment_μB_per_formula_unit": 10.61}, "without_it_on_the_same_k_points": {"sizes_of_spin_moments_μB": {"Np": {"from": 3.02, "to": 3.66}}, "net_spin_moment_μB_per_formula_unit": 11.0}, "list_of_orders": null}, "structure": {"cell": {"a": 11.858, "b": 8.094, "c": 7.486}, "sites": [["Np", "4c", 0.0052, 0.25, 0.06], ["Np", "8d", 0.1761, 0.0026, 0.522], ["S", "4c", 0.0012, 0.25, 0.4563], ["S", "4c", 0.1883, 0.25, 0.8341], ["S", "4c", 0.2877, 0.25, 0.3081], ["S", "8d", 0.0967, 0.5373, 0.1665]], "relaxed_in": "r²SCAN", "starting_structure": "a measured one from the Crystallography Open Database"}, "measured": ["The measured magnetic order is antiferromagnetic, down to 5 K, by magnetic susceptibility, on crushed single crystals (Jin et al., Inorganic Chemistry, 2011).", "A real order can be non-collinear, or repeat over a longer distance than any of the few arrangements that are calculated."], "ground_state": {"method": "r²SCAN", "program": "dft", "energy_above_hull_meV_per_atom": 0}, "notes_on_the_results": {"notes": ["The magnetic order is undecided, since the runs disagree on how the lowest states rank. One of them has a net moment of 5.5 μB per formula unit, and the values are for another. The pairs that S bridges at over 140° are Np–S–Np at 5.27 to 5.82 Å (144 to 167°).", "This is the lowest state found from 59 collinear starts. With the two compared states relaxed and with the full k-points, the best other state lies 9.7 meV per Np higher.", "The rougher runs and the final ones disagree by far more than their k-points explain, so they probably reached different fillings of the orbitals. So the differences from parallel spins in rougher runs aren't couplings of the spins, and the order is in doubt.", "Spin–orbit coupling's changes are from two runs, with it and without it. The run without it is a repeat by direct minimisation, since a first one ended in another state. The run without it has the ground state's energy to within 3 meV per atom, and no repeat with it ended clearly lower, though a few starts can't rule out a lower state."]}}